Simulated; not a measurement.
{"formula": "Er3Al5O12", "space_group": "Ia-3d", "property": "lattice thermal conductivity", "of": {"temperature_K": 600}, "method": {"name": "the phonons' Boltzmann equation with three-phonon, four-phonon and isotope scattering, and wave-like tunnelling between branches, on forces from r²SCAN", "program": "Our DFT code, phono3py 4.13 and FourPhonon 1.3, with our own scripts for the force constants and the isotopes' scattering", "known_error": "In our test of r²SCAN near 300 K on 44 crystals that are bonded in three dimensions, it lay typically 13% above single crystals' measured values and 50% above polycrystals', and one in ten was off by a factor of 2. Our tests used an earlier version of our scripts."}, "notes": ["The conductivity is a mean over directions, for the perfect lattice as it is at 0 K, whether or not that survives to this temperature.", "The force constants were fitted to the forces in 18 randomly displaced supercells, with Born charges found by perturbation theory in our DFT code with r²SCAN.", "The strongest bonds set the cubic forces' share, which says little of a loosely held atom.", "The carriers' medians are weighted by the heat that each mode carries, and that of the free path needn't be the product of the other two. These medians follow whichever modes still carry the heat, so more scattering can raise them.", "Branches are counted from the lowest at each wavevector.", "The phonons' mesh has 125 wavevectors, and a listed mode's share of the heat is that of all its equivalent wavevectors together. The modes nearest Γ also stand for the longer waves that the mesh misses, so their shares, and those of the lowest frequencies, depend on the mesh.", "Tunnelling between branches is in the conductivity, and is left out of the shares of the heat and of the medians.", "The 4f levels of Er, which scatter phonons and hold heat in a real crystal, are left out.", "Wavevectors q are in the reciprocal axes of the conventional cell.", "Our tests of these vibrations against measurement had no crystal with a partly filled 4f shell in the core.", "The remaining notes are on the crystal's structure and ground state.", "Er is calculated as trivalent, with its 4f electrons held in the core, so their moment and levels are left out. Its PAW file is pslibrary's, regenerated with an added f projector that was set by agreement with VASP.", "The gap in r²SCAN is usually too narrow, but the 4f levels that are left out, above all Pr's and Tb's, can really lie inside a wide gap, and make the real one narrower still."], "structure": {"cell": {"a": 11.932}, "sites": [["Er", "24c", 0.125, 0, 0.25], ["Al", "16a", 0, 0, 0], ["Al", "24d", 0.375, 0, 0.25], ["O", "96h", 0.0301, 0.0517, 0.6493]], "relaxed_in": "r²SCAN", "starting_structure": "a measured one from the Crystallography Open Database"}, "values": {"conductivity_W_per_m_K": null, "isotopically_pure_conductivity_W_per_m_K": null, "conductivity_in_100_nm_grains_W_per_m_K": 3.0, "frequency_below_which_heat_is_carried_in_100_nm_grains_cm-1": {"50%": 58, "90%": 368}, "percent_of_heat_by_the_lowest_three_branches_in_100_nm_grains": 69, "lattice_thermal_diffusivity_mm2_per_s": null, "isochoric_heat_capacity_MJ_per_m3_K": 3.51, "heat_carriers": null, "frequency_below_which_heat_is_carried_cm-1": {"50%": 55, "90%": 209}, "percent_of_heat_by_frequency_cm-1": {"0 to 50": 40, "50 to 100": 44, "100 to 150": 3, "150 to 200": 2, "200 to 250": 1, "250 to 300": 2, "300 to 350": 1, "350 to 400": 1, "400 to 450": 1, "over 450": 4}, "percent_of_heat_by_branch": {"1": 21, "2": 39, "3": 23, "4": 1, "5": 0, "6": 0, "7 to 240": 16}, "modes_that_carry_the_most_heat": [{"branch": 2, "at": "q = (1/5, 1/5, 0)", "equivalent_wavevectors": 12, "frequency_cm-1": 33, "speed_km_per_s": 4.0, "lifetime_ps": 53, "percent_of_heat": 23.2}, {"branch": 3, "at": "q = (1/5, 1/5, 0)", "equivalent_wavevectors": 12, "frequency_cm-1": 56, "speed_km_per_s": 6.7, "lifetime_ps": 16, "percent_of_heat": 19.1}, {"branch": 1, "at": "q = (1/5, 1/5, 0)", "equivalent_wavevectors": 12, "frequency_cm-1": 33, "speed_km_per_s": 4.0, "lifetime_ps": 20, "percent_of_heat": 8.7}, {"branch": 2, "at": "q = (2/5, 1/5, 1/5)", "equivalent_wavevectors": 24, "frequency_cm-1": 55, "speed_km_per_s": 3.5, "lifetime_ps": 12, "percent_of_heat": 5.7}, {"branch": 2, "at": "q = (2/5, 0, 0)", "equivalent_wavevectors": 6, "frequency_cm-1": 46, "speed_km_per_s": 3.7, "lifetime_ps": 27, "percent_of_heat": 4.1}, {"branch": 1, "at": "q = (2/5, 0, 0)", "equivalent_wavevectors": 6, "frequency_cm-1": 46, "speed_km_per_s": 3.7, "lifetime_ps": 27, "percent_of_heat": 4.1}, {"branch": 1, "at": "q = (2/5, 1/5, 1/5)", "equivalent_wavevectors": 24, "frequency_cm-1": 55, "speed_km_per_s": 3.5, "lifetime_ps": 8.0, "percent_of_heat": 3.9}, {"branch": 2, "at": "q = (3/5, 1/5, 0)", "equivalent_wavevectors": 24, "frequency_cm-1": 68, "speed_km_per_s": 3.0, "lifetime_ps": 9.5, "percent_of_heat": 3.0}], "heat_capacity_weighted_anharmonic_linewidth_percent_of_frequency": 3.0, "cubic_forces_at_classical_thermal_displacements_percent_of_harmonic": 18, "four_phonon_percent_of_heat_carrying_phonons_scattering": null, "tunnelling_percent_of_conductivity": null}, "ground_state": {"method": "r²SCAN", "program": "our DFT code", "energy_above_hull_meV_per_atom": 0, "magnetic_order_without_4f_moments": "none"}, "notes_on_the_results": {"notes": ["The isotopes' scattering is by Tamura's formula, with each atom's density of modes from our own sum over 4,166 wavevectors, in place of phono3py's widths.", "The bulk crystal's conductivity isn't settled, since in the relaxation-time approximation it changes by 18% between a coarser mesh of phonons and this one. That goes for the figures that rest on it too, and the value in grains and the shares of the heat are only rough.", "The conductivity would be 6% higher without four-phonon scattering, and unchanged in the relaxation-time approximation.", "Our own correction for the longest sound waves, which phono3py's mesh samples poorly, gives 17% of the conductivity.", "The grains' walls are taken to scatter every phonon. The conductivity in grains includes 1.3 W/(m K) of tunnelling, which was calculated again with the walls' scattering added to the modes' widths.", "Tunnelling isn't calculated again for the mean values without four-phonon scattering and with one isotope of each element, but is held at 1.3 W/(m K).", "By the fitted force constants, the lowest optical mode at Γ is 92 cm⁻¹, with 92% of its kinetic energy on Er; and the lowest mode of the waves that double the cell, at N, is 73 cm⁻¹, moving the atoms mostly across the wavevector, with 79% of its kinetic energy on Er and 13% on O. A mode can be low because its atoms are heavy, so these shares needn't show which atom is held most loosely.", "A separate calculation of its harmonic spectrum, by frozen waves, found no imaginary mode at its own wavevectors."]}, "run_times": {"this_property": ["Drawing of randomly displaced supercells: 5 s on 4 vCPUs (AMD EPYC).", "Our DFT code, r²SCAN single point, 22 runs: from 22 s (320 atoms, 1 k-point) to 79 s (400 atoms, 2 k-points) on 16 vCPUs, summing to 16 min.", "Our DFT code, r²SCAN DFPT permittivity and Born charges with their ground state (80 atoms, 3×3×3 k-mesh): 3.8 min on 16 vCPUs (AMD EPYC).", "phono3py and FourPhonon, phonon Boltzmann transport with three-phonon scattering and randomly sampled four-phonon processes, after a fit of force constants to given forces (80 atoms, 125 three-phonon q-points): 12 min on 60 vCPUs (Intel Xeon).", "Together these used 17 vCPU-hours."]}}